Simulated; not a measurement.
{"formula": "Sr2Rh12Ge7", "space_group": "P-6", "property": "relaxed structure and formation energy", "method": {"name": "r²SCAN", "program": "dft", "known_error": "On alloys and other crystals with few anions or none in our tests, it missed measured formation enthalpies by 0.05 eV per atom and volumes by 1.5% on average. Its competing phases and elements may have used any of our builds. Put on one zero, their energies agreed within 0.13 meV per atom in nine of ten, but about one magnetic run in fifty ended in another state."}, "notes": ["A learned potential took the relaxation's first steps, and DFT finished it. No distortion of lower symmetry was looked for, except any that an order of spins or orbitals brings, so the crystal may be unstable against one.", "The hull is built from a list of measured and predicted phases of these elements, in the same method. Most of those were relaxed by a learned potential and then loosely by DFT, which in a few left the potential's cell as it was.", "In our tests the cohesive energies of 22 transition metals missed by 0.4 eV per atom on average, and a compound carries its elements' errors in proportion.", "The states at the Fermi level are averaged over about 0.1 eV.", "A label such as Sr1 counts that element's sites, in the structure's order.", "The formation energy is relative to fcc Sr (ferromagnetic in r²SCAN, unlike the real metal; the moments lower that metal by about 8 meV per Sr atom), fcc Rh and diamond Ge.", "Our list of phases has no other structure of this formula, so none was compared."], "structure": {"cell": {"a": 9.898, "c": 3.954}, "sites": [["Sr", "1a", 0, 0, 0], ["Sr", "1d", "1/3", "2/3", 0.5], ["Rh", "3j", 0.1064, 0.3926, 0], ["Rh", "3j", 0.3915, 0.2098, 0], ["Rh", "3k", 0.0492, 0.7684, 0.5], ["Rh", "3k", 0.5443, 0.1099, 0.5], ["Ge", "1e", "2/3", "1/3", 0], ["Ge", "3j", 0.0644, 0.618, 0], ["Ge", "3k", 0.2695, 0.0414, 0.5]], "relaxed_in": "r²SCAN", "before_relaxation": {"source": "a calculated one from the Alexandria database", "space_group": "P-6", "cell": {"a": 9.995, "c": 3.979}, "sites": [["Sr", "1a", 0, 0, 0], ["Sr", "1d", "1/3", "2/3", 0.5], ["Rh", "3j", 0.1071, 0.3932, 0], ["Rh", "3j", 0.3911, 0.2096, 0], ["Rh", "3k", 0.0491, 0.7687, 0.5], ["Rh", "3k", 0.545, 0.1111, 0.5], ["Ge", "1e", "2/3", "1/3", 0], ["Ge", "3j", 0.0644, 0.6173, 0], ["Ge", "3k", 0.2687, 0.0413, 0.5]]}}, "values": {"formation_energy_eV_per_atom": -0.643, "energy_above_hull_meV_per_atom": 0, "cohesive_energy_eV_per_atom": 5.22, "band_gap_eV": 0.0, "states_at_fermi_level_per_eV_per_atom": 0.49, "unenhanced_sommerfeld_coefficient_mJ_per_K2_per_mol_of_atoms": 1.16, "density_g_per_cm3": 9.5, "volume_Å3_per_atom": 15.97, "magnetic_order": "none", "dimensions_of_bonding": 3, "is_polar": false, "nearest_neighbours_Å": {"Rh–Ge": 2.36, "Sr–Ge": 3.15}, "neighbours": {"Sr1": "6 Ge at 3.18 Å and 12 Rh (6 at 3.24, 3 at 3.36 and 3 at 3.48 Å)", "Sr2": "6 Ge at 3.15 Å and 9 Rh (6 at 3.20 and 3 at 3.43 Å)", "Rh1": "4 Ge (1 at 2.47, 1 at 2.50 and 2 at 2.51 Å), 5 Rh (1 at 2.76, 2 at 2.84 and 2 at 3.09 Å) and 3 Sr (2 at 3.20 and 1 at 3.48 Å)", "Rh2": "4 Ge (1 at 2.36, 1 at 2.39 and 2 at 2.48 Å), 7 Rh at 2.76 to 2.94 Å and 1 Sr at 3.36 Å", "Rh3": "4 Ge (1 at 2.48, 2 at 2.52 and 1 at 2.58 Å), 5 Rh (2 at 2.83, 2 at 2.84 and 1 at 2.86 Å) and 3 Sr (2 at 3.24 and 1 at 3.43 Å)", "Rh4": "5 Ge (1 at 2.45, 2 at 2.66 and 2 at 2.75 Å) and 7 Rh at 2.86 to 3.09 Å", "Ge1": "9 Rh (3 at 2.36 and 6 at 2.75 Å)", "Ge2": "7 Rh at 2.39 to 2.66 Å and 2 Sr at 3.15 Å", "Ge3": "7 Rh at 2.45 to 2.58 Å and 2 Sr at 3.18 Å"}, "shortest_distances_of_other_pairs_Å": {"Ge–Ge": 3.51, "Sr–Sr": 3.95}, "lowest_mixture_of_other_formulas": [{"formula": "SrRh6Ge4", "space_group": "P-6m2", "share_of_atoms": 0.786, "formation_energy_eV_per_atom": -0.68, "structure_is_from": "OQMD"}, {"formula": "SrRh3Ge2", "space_group": "Imma", "share_of_atoms": 0.143, "formation_energy_eV_per_atom": -0.762, "structure_is_from": "our own calculations"}, {"formula": "Rh", "share_of_atoms": 0.071}], "energy_above_that_mixture_meV_per_atom": 0}, "notes_on_the_results": {"notes": ["The relaxed crystal is itself among the listed phases, one from Alexandria.", "No lower state came from starting with parallel or opposed spins."]}, "run_times": {"relaxation_and_ground_state": ["The learned potential PET-MAD, first guess at the structure, which DFT may not use (21 atoms): 16 s on 4 vCPUs (AMD EPYC).", "r²SCAN single point, 3 runs (21 atoms): from 17 s (160 k-points, light settings) to 60 s (54 k-points, spin-polarised) on 4 vCPUs, summing to 1.9 min.", "r²SCAN single point, 9 runs: from 14 s (21 atoms, 144 k-points, spin-polarised, light settings) to 70 s (42 atoms, 80 k-points, spin-polarised, light settings) on 16 vCPUs, summing to 4.0 min.", "r²SCAN relaxation (21 atoms, 160 k-points, 5 steps): 15 s on 16 vCPUs (AMD EPYC).", "r²SCAN single point with band energies (21 atoms, 160 k-points, bands at 113 k-points): 64 s on 16 vCPUs (Intel Xeon).", "Together these used 94 vCPU-minutes."]}}